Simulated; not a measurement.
{"subject": "Diffusion of one V adatom on monolayer WSe₂", "series": ["Adatoms on monolayer WSe₂, in which the adatom changes", "V adatoms on free-standing monolayers, in which the monolayer changes"], "substrate": "The cell has W₁₆Se₃₂ and one adatom, in 13.20 × 13.20 Å at 60°, and is 18.8 Å high. The sheet is free-standing, with no atom held, and its unstrained r²SCAN+rVV10 lattice constant is 3.299 Å. The clean slab was relaxed in each semilocal method, also from one random shake, which found nothing lower by over 0.02 eV.", "method": {"r²SCAN+rVV10": "Plane-wave PAW in the DFT code, with a cutoff of 450 eV (the middle of a smooth one), 2 × 2 k-points centred on Γ, Gaussian smearing of 0.01 eV extrapolated to zero, and a dipole correction. Spin is collinear, with a free moment. Each site and saddle is converged to 0.03 eV/Å on DFT's own forces, and each saddle's DFT curvature along its path is negative or nearly zero, unless a doubt says otherwise. Forces had an SCF tolerance of 1e-6 eV an atom, which is looser than the default. Each energy had the default, and the program's search for lower electronic states.", "rev-vdW-DF2": "Converged in the same way at its own lattice constant (+0.2%), with a cutoff of 420 eV. r²SCAN+rVV10's points didn't give its barriers, so it had a search of its own, from those paths.", "PBEsol": "Converged in the same way at its own lattice constant (-0.9%), with a cutoff of 420 eV. Its points began at r²SCAN+rVV10's, and it had no search of its own for other sites or paths.", "HSE06+D3(BJ)": "Single points on r²SCAN+rVV10's structures, at 420 eV, with the search for lower electronic states. D3 has its published weights, under which its coefficients can jump along a path, so the barriers are HSE06's without it. Only each route's highest saddle was repeated.", "search": "The learned potential PET-OMat-S v1.0.0, corrected to this case's 28 r²SCAN+rVV10 points, proposed the structures. From 6 unlike places it found 2 sites and traced 2 paths between sites. Exchange with the surface's atoms isn't covered. Every energy here is DFT's, but which sites a saddle joins, and the stability of each point in other directions, rest on that corrected potential.", "left_out": "The energies have no zero-point or thermal part, and no spin–orbit coupling. The cell is neutral, and the surface has no defects but those named."}, "known_errors": ["Against 87 measured barriers on flat faces, mostly of metals, r²SCAN+rVV10's median error is 26% (0.08 eV), more often too high than too low, which misses our mark of 20%. Between cases that share an adatom or a substrate and differ by over 0.1 eV, it has the right order in 169 of 186 pairs, with a mean error of 47% of the mean difference. The measurements have errors too, and those of different laboratories sometimes differ severalfold. Only 9 of them aren't on metals (Ge(001), Si(001), TiO2(110), graphene), and there the median error is 31% (0.09 eV), or 26% in PBEsol.", "Against 26 measured adsorption energies of metal atoms, nearly all on metals, r²SCAN+rVV10's median error is 26% (0.53 eV; always guessing the measured median gives 15%), and it binds too strongly in 21. That misses our mark of 10%.", "A harder search from other starts, begun on another potential, was made for 10 random cases of this sort. It changed 1 of 8 barriers by over 0.03 eV (+0.03 eV), and 1 more had a value in only one of the searches. Rearranged structures are only met by chance, and it met one over 0.1 eV below the usual search's lowest in none of those cases. In one its lowest site was 0.4 eV (15%) higher.", "In 5 random cases on sheets, a wider cell changed barriers by a mean of 0.01 eV (2% of their mean size) and at most 0.02 eV, and adsorption energies by a mean of 0.03 eV (1% of their mean size) and at most 0.08 eV. In 1 case the larger cell gave no barrier."], "meanings": "An adsorption energy is from the clean slab and the free atom, and is negative where the atom binds. A barrier for hopping is the highest saddle on the lowest route that was found from the adatom's lowest site to a copy of it, less that site's energy. A structure counts as rearranged, and not as a site, if an atom of the slab has left its place, or if the adatom lies over 2 Å below where it would touch the slab from above (by covalent radii).", "energies_eV": {"barrier for hopping, in the easiest direction": {"r²SCAN+rVV10": 0.443, "rev-vdW-DF2": 0.57, "HSE06": 0.24}, "adsorption energy": {"r²SCAN+rVV10": -1.535, "rev-vdW-DF2": -1.772, "HSE06+D3(BJ)": -1.372}}, "agreement_between_methods": ["The barrier for hopping spans 0.441 eV among these 4 methods, or 91% of their mean size.", "They agree on the sign of each energy that more than one of them gives."], "rates_per_second": {"about": "At 25, 100, 250 and 400 °C, for crossing one copy of that saddle from the site that its barrier counts from, by transition-state theory with no tunnelling or recrossing. Every method takes r²SCAN+rVV10's prefactors, which treat the adatom alone, on a held slab, as a quantum harmonic oscillator. The prefactors haven't been checked against measurements, and an error of 0.1 eV in a barrier changes a rate 49-fold at 25 °C and 5.6-fold at 400 °C.", "hopping, in the easiest direction": {"prefactor": "1.1e13, 1.0e13, 1.0e13, 1.0e13 (from vibrations of 5.2, 5.2 and 5.3 THz at the site, and 3.7 and 3.8 THz across the saddle)", "r²SCAN+rVV10": "3.5e5, 1.1e7, 5.5e8, 4.9e9", "rev-vdW-DF2": "2.5e3, 2.1e5, 3.3e7, 5.5e8", "PBEsol": "3.3e1, 6.6e3, 2.8e6, 8.1e7", "HSE06": "9.4e8, 6.0e9, 5.0e10, 1.6e11", "fastest_over_slowest": "2.8e7, 9.0e5, 1.8e4, 2.0e3"}}, "routes_in_r²SCAN+rVV10": {"barrier for hopping, in the easiest direction": "Routes of this height span the whole plane. On the corrected potential one of them has 2 moves, of 1.9 and 1.9 Å, and advances by (-3.3, 0.0) Å."}, "sites_and_saddles_in_r²SCAN+rVV10": {"lowest site": {"place": "the site above W", "nearest_neighbours_A": "3 Se at 2.44, 1 W at 3.01", "height_over_the_clean_slab's_outermost_atom_A": 1.43, "most_displaced_atom_of_the_slab": "Se, by 0.13 Å", "adatom's_Bader_charge_e": 0.83, "adatom's_Hirshfeld_moment_muB": 3.42, "cell's_moment_muB": 5.0, "highest_filled_and_lowest_empty_level_at_the_sampled_k_points_from_the_vacuum_eV": {"r²SCAN+rVV10": [-3.82, -3.13], "HSE06+D3(BJ)": [-3.76, -2.85]}, "atoms_around_the_adatom_A": "V 0.00 0.00 0.00; Se -1.75 1.01 -1.37; Se 1.75 1.01 -1.37; Se 0.00 -2.02 -1.37; W 0.00 0.00 -3.01; Se 0.00 3.82 -1.42; Se 3.31 -1.91 -1.42; Se -3.31 -1.91 -1.42"}, "saddle of the hop": {"energy_over_the_lowest_site_eV": 0.443, "place": "0.7 Å from a hexagon's centre", "nearest_neighbours_A": "1 Se at 2.55, 1 Se at 2.56", "height_over_the_clean_slab's_outermost_atom_A": 1.91, "most_displaced_atom_of_the_slab": "Se, by 0.04 Å", "adatom's_Bader_charge_e": 0.55, "adatom's_Hirshfeld_moment_muB": 3.98, "cell's_moment_muB": 5.0, "highest_filled_and_lowest_empty_level_at_the_sampled_k_points_from_the_vacuum_eV": {"r²SCAN+rVV10": [-3.82, -3.39], "HSE06+D3(BJ)": [-3.71, -3.02]}, "adatom's_rough_share_of_the_motion_along_the_path": 0.96, "atoms_around_the_adatom_A": "V 0.00 0.00 0.00; Se -1.69 -0.25 -1.90; Se 1.69 -0.25 -1.90; Se 0.00 2.58 -1.87; Se 0.00 -3.11 -1.88; W 0.00 -1.21 -3.56"}, "other site 1": {"energy_over_the_lowest_site_eV": 0.389, "place": "a hexagon's centre", "nearest_neighbours_A": "1 Se at 2.67, 2 Se at 2.69", "height_over_the_clean_slab's_outermost_atom_A": 1.91, "most_displaced_atom_of_the_slab": "Se, by 0.03 Å", "adatom's_Bader_charge_e": 0.56, "adatom's_Hirshfeld_moment_muB": 3.96, "cell's_moment_muB": 5.0, "highest_filled_and_lowest_empty_level_at_the_sampled_k_points_from_the_vacuum_eV": {"r²SCAN+rVV10": [-3.82, -3.37]}, "atoms_around_the_adatom_A": "V 0.00 0.00 0.00; Se 0.00 1.87 -1.91; Se 1.65 -0.98 -1.88; Se -1.66 -0.98 -1.88; W 1.66 0.92 -3.57; W -1.66 0.92 -3.57; W 0.00 -1.93 -3.56"}}, "in_the_other_searches": {"rev-vdW-DF2": {"lowest site": {"place": "the site above W", "nearest_neighbours_A": "3 Se at 2.43, 1 W at 3.01", "size_of_the_adatom's_moment_muB": 3.32}, "saddle of the easiest hop": {"place": "0.2 Å from a hexagon's centre", "nearest_neighbours_A": "1 Se at 2.52, 1 Se at 2.71, 1 Se at 2.73", "size_of_the_adatom's_moment_muB": 3.85}}}, "clean_surface": {"band_edges_on_a_Γ_centred_3x3_mesh_from_the_vacuum_eV": {"r²SCAN+rVV10": [-5.35, -3.64], "HSE06+D3(BJ)": [-5.48, -3.44]}, "the_same_at_the_k_points_of_the_adatom's_runs,_which_can_miss_the_edges": {"r²SCAN+rVV10": [-5.51, -3.41], "HSE06+D3(BJ)": [-5.66, -3.18]}}, "free_atom": {"moment_muB": {"r²SCAN+rVV10": 5.0, "rev-vdW-DF2": 5.0, "PBEsol": 5.0, "HSE06+D3(BJ)": 5.0}, "has_fractional_occupations_in": ["rev-vdW-DF2", "PBEsol"], "note": "Each is that method's lowest state, while the real atom has 3 unpaired electrons (by ASE's table)."}, "run_times": ["r²SCAN+rVV10 scan of a sheet's lattice constant in the DFT code (3 atoms): 15 s on 8 vCPUs (AMD EPYC).", "r²SCAN+rVV10 relaxation of a clean slab (48 atoms): 190 s on 16 vCPUs (AMD EPYC).", "search for sites and paths on the learned potential PET-OMat-S v1.0.0 (49 atoms): 87 s on 8 vCPUs (AMD EPYC).", "r²SCAN+rVV10 single points that steer the search in the DFT code, 5 runs (49 atoms): 12 to 19 s each on one H100.", "search for sites and paths on the learned potential PET-OMat-S v1.0.0, corrected to the DFT points so far, 6 runs (49 atoms): 58 to 175 s each on 8 vCPUs (AMD EPYC, Intel Xeon).", "r²SCAN+rVV10 points that settle a minimum, and its search for lower states, in the DFT code, 2 runs (49 atoms): 34 to 124 s each on one H100.", "r²SCAN+rVV10 points that settle a saddle, and its search for lower states, in the DFT code (49 atoms): 45 s on one H100.", "r²SCAN+rVV10 single point of a clean slab, with the search for lower states, in the DFT code (48 atoms): 168 s on 16 vCPUs (AMD EPYC).", "r²SCAN+rVV10 states of a free atom in the DFT code (1 atoms): 68 s on 8 vCPUs (AMD EPYC).", "r²SCAN+rVV10 single point of a clean slab, for its band edges, in the DFT code (48 atoms): 8 s on one H200.", "r²SCAN+rVV10 single points for the adatom's vibrations in the DFT code, 2 runs (49 atoms): 26 to 27 s each on one H100.", "rev-vdW-DF2 scan of a sheet's lattice constant in the DFT code (3 atoms): 22 s on 8 vCPUs (AMD EPYC).", "rev-vdW-DF2 relaxation of a clean slab, 2 runs (48 atoms): 28 to 226 s each on 16 vCPUs (Intel Xeon).", "rev-vdW-DF2 single point of a clean slab, with the search for lower states, in the DFT code (48 atoms): 161 s on 16 vCPUs (Intel Xeon).", "rev-vdW-DF2 states of a free atom in the DFT code (1 atoms): 48 s on 8 vCPUs (AMD EPYC).", "rev-vdW-DF2 points that settle a minimum, and its search for lower states, in the DFT code (49 atoms): 28 s on one H100.", "rev-vdW-DF2 points that settle a saddle, and its search for lower states, in the DFT code, 2 runs (49 atoms): 45 to 70 s each on one H100.", "rev-vdW-DF2 single points that steer the search in the DFT code, 3 runs (49 atoms): 16 to 17 s each on one H100.", "PBEsol scan of a sheet's lattice constant in the DFT code (3 atoms): 18 s on 8 vCPUs (AMD EPYC).", "PBEsol relaxation of a clean slab, 2 runs (48 atoms): 20 to 72 s each on 16 vCPUs (AMD EPYC, Intel Xeon).", "PBEsol single point of a clean slab, with the search for lower states, in the DFT code (48 atoms): 121 s on 16 vCPUs (Intel Xeon).", "PBEsol states of a free atom in the DFT code (1 atoms): 22 s on 8 vCPUs (AMD EPYC).", "PBEsol points that settle a minimum, and its search for lower states, in the DFT code (49 atoms): 25 s on one H100.", "PBEsol points that settle a saddle, and its search for lower states, in the DFT code (49 atoms): 39 s on one H100.", "HSE06+D3(BJ) single point of a clean slab, with the search for lower states, in the DFT code (48 atoms): 1,375 s on 32 vCPUs (AMD EPYC 9755).", "HSE06+D3(BJ) states of a free atom in the DFT code (1 atoms): 238 s on 8 vCPUs (Intel Xeon).", "HSE06+D3(BJ) single point of a clean slab, for its band edges, in the DFT code (48 atoms): 103 s on 32 vCPUs (AMD EPYC 9755).", "HSE06+D3(BJ) single points, with the search for lower states, in the DFT code (49 atoms): 223 s on one H100."]}